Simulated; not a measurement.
{"formula": "Cu2ZnF8", "space_group": "P4/mcc", "property": "band gap under pressure", "method": {"name": "r²SCAN, from cells of slightly less and more volume with the shape and atoms relaxed, at 0 K", "program": "dft", "known_error": "In our tests of r²SCAN on nine mostly stiff crystals without moments, the gap's dE/d ln V was on average 1.0 eV from the measured one and its dE/dP 7 meV per GPa, though a soft crystal's error per GPa can be many times that."}, "notes": ["The remaining notes are on the crystal's structure and ground state.", "In our tests on oxides and fluorides of Cu or Ag that is beyond divalent, the gap in r²SCAN was typically 45 to 65% narrower than HSE06's, which may itself be too wide."], "caution": "Some of these results are doubtful; see the notes after them.", "values": {"gap_slope_with_pressure_meV_per_GPa": -13.0, "gap_slope_with_log_volume_eV": 0.58, "least_direct_gap_slope_with_log_volume_eV": 1.08, "hydrostatic_bulk_modulus_GPa": 44.8}, "structure": {"cell": {"a": 5.22, "c": 9.495}, "sites": [["Zn", "2a", 0, 0, 0.25], ["Cu", "4e", 0, 0.5, 0], ["F", "16n", 0.1532, 0.3113, 0.1286]], "relaxed_in": "r²SCAN", "starting_structure": "a guess, made by putting other elements into a known structure and scaling its cell"}, "ground_state": {"method": "r²SCAN", "program": "dft", "energy_above_hull_meV_per_atom": 125, "band_gap_eV": 1.45, "magnetic_order": "none"}, "notes_on_the_results": {"notes": ["With 2% less and more volume (steps of 0.02 in ln V), and the shape and atoms relaxed, the pressure changes by +0.95 and −0.84 GPa, which is a bulk modulus of 44.8 GPa. Each 1% of volume changes a by 0.44% and c by 0.11%.", "The r²SCAN gap changes by −13 meV when squeezed and by +10 meV when stretched, so dE/d ln V is 0.58 eV and dE/dP is −13.0 meV per GPa.", "The least direct gap changes by −22 meV when squeezed and by +21 meV when stretched, so its dE/d ln V is 1.08 eV and its dE/dP is −24.0 meV per GPa.", "Its elastic constants didn't settle whether the structure is mechanically stable, and these results are for it with its symmetry kept.", "A slope of under 1 eV in the volume is within the method's error, so even its sign is unsure.", "The remaining notes are on the crystal's structure and ground state.", "Another structure of this formula, one built by analogy with a form of ZnAu₂F₈, in space group P2_1/c, lies 31 meV per atom below the crystal."]}, "run_times": {"this_property": ["r²SCAN relaxation in a fixed cell, 5 runs (22 atoms, 150 k-points): from 6 s (3 steps) to 23 s (4 steps) on 16 vCPUs, summing to 76 s.", "r²SCAN single point with band energies, 3 runs (22 atoms, bands at 16 k-points): from 13 s (36 k-points) to 15 s (75 k-points) on 4 vCPUs (Intel Xeon), summing to 41 s.", "Together these used 23 vCPU-minutes."]}}